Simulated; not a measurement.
{"formula": "CaSnI4", "space_group": "C2/m", "property": "Bader charges", "method": {"name": "r²SCAN+rVV10, with Bader's analysis of the density", "program": "our DFT code", "known_error": "In our tests on over 100 crystals, our DFT code's and VASP's mean charges of an element differed by 0.01 e in the median, and by about 0.3 e at most, in perchlorates, where our DFT code's match a calculation with all the electrons."}, "notes": ["Sites are numbered by element in the order of the structure's list, and are given only where an element's atoms differ by 0.05 e or more.", "A Bader charge is not an oxidation state: in a salt it's usually smaller, and in an alloy it also counts how the atoms share the space.", "Our own script averages the atoms' charges, and gives any maximum of the density on a bond between two like atoms of a non-metal or metalloid to those atoms.", "The values leave out spin–orbit coupling.", "The remaining notes are on the crystal's structure and ground state.", "The gap of a halide in r²SCAN+rVV10 is typically 25 to 35% too narrow, by our tests.", "With spin–orbit coupling a gap in r²SCAN+rVV10 is usually too narrow, so it needn't be nearer the real one than the gap without."], "structure": {"cell": {"a": 15.934, "b": 4.469, "c": 7.817, "beta": 119.06}, "sites": [["Ca", "2a", 0, 0, 0], ["Sn", "2d", 0, 0.5, 0.5], ["I", "4i", 0.1302, 0, 0.8022], ["I", "4i", 0.372, 0, 0.7097]], "relaxed_in": "r²SCAN+rVV10", "starting_structure": "a calculated one, made by putting other elements into a structure from the Materials Project or the Crystallography Open Database and relaxing it with the learned potential PET-OMat"}, "values": {"mean_charges_e": {"Ca": 1.52, "Sn": 0.97, "I": -0.62}, "charges_of_unlike_sites_e": {"I1": -0.57, "I2": -0.67}, "mean_basin_volumes_Å3": {"Ca": 14.6, "Sn": 25.1, "I": 50.5}}, "ground_state": {"method": "r²SCAN+rVV10", "program": "our DFT code", "energy_above_hull_meV_per_atom": 0, "magnetic_order": "none"}, "run_times": {"this_property": ["Our DFT code, r²SCAN+rVV10 single point with Bader charges (6 atoms, 200 k-points): 33 s on 4 vCPUs (Intel Xeon)."]}}